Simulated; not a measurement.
{"formula": "Ba3CrS5", "space_group": "P6_3/mcm", "property": "phonon spectrum", "method": {"name": "harmonic phonons by finite displacements in r²SCAN+rVV10", "program": "Our DFT code for the forces and phonopy 4.13 for the interpolation, with our own scripts for the force constants and sums", "known_error": "In our tests of r²SCAN, 11 of 136 crystals with a measured structure had an imaginary mode, and in 7 crystals whose lowest mode was at 20i to 73i cm⁻¹, VASP's lay within 9 cm⁻¹ of it."}, "notes": ["The force constants are from frozen waves at 4 distinct wavevectors, on a superlattice that is at least 12 Å across.", "Its magnetic state has less symmetry than its space group, as has any distortion that comes with it, which can split modes, and where it makes two kinds of one named point, the softer is listed.", "The electrons are smeared by 0.15 eV, which weakens any anomaly that comes from the Fermi surface.", "The zone's boundary is listed only where a wave doubles the cell.", "The forces are those of its calculated ferrimagnetic order at 0 K.", "The k-points can move a metal's low modes far: in our tests a denser mesh raised one by half in one metal, and made a large imaginary one real in another.", "The dispersion's lines are in the reciprocal axes of the conventional cell, and run from Γ up to the wave that doubles the primitive cell. A point with * is interpolated, which is least sure for the lowest branches, and can make a real mode imaginary. The moments make some equivalent directions unlike. Each line is only one of those, and its indices don't say which.", "A negative frequency is an imaginary one.", "The remaining notes are on the crystal's structure and ground state.", "Without a U, r²SCAN+rVV10 can turn an insulating sulfide or selenide with moments into a metal, as r²SCAN did GaV₄S₈ in our tests, though most such metals had no gap in HSE06 either.", "r²SCAN+rVV10 can give a metal moments that are too large, or that the real one lacks, and can choose the wrong order."], "caution": "Some of these results are doubtful; see the notes after them.", "values": {"has_imaginary_modes": true, "most_imaginary_frequency_cm-1": -139, "most_imaginary_at": "A", "highest_frequency_cm-1": 330, "optical_frequencies_at_gamma_cm-1": [58, 61, 66, 66, 86, 86, 90, 90, 95, 96, 96, 98, 98, 106, 121, 121, 123, 130, 140, 145, 186, 186, 189, 189, 189, 189, 192, 193, 198, 198, 205, 218, 218, 227, 227, 227, 227, 228, 232, 232, 240, 251, 262, 262, 270, 281, 284, 284, 297, 306, 306], "frequencies_at_zone_boundary_cm-1": {"A": [-139, -139, -130, -130, 59, 59, 59, 59, 77, 77, 77, 77, 88, 88, 101, 101, 101, 101, 113, 113, 118, 118, 139, 139, 139, 139, 158, 158, 195, 195, 195, 195, 200, 200, 200, 200, 221, 221, 221, 221, 241, 241, 267, 267, 267, 267, 269, 269, 279, 279, 279, 279, 293, 293], "L": [-136, -136, -134, -134, 64, 64, 69, 69, 73, 73, 76, 76, 89, 89, 91, 91, 102, 102, 112, 112, 122, 122, 142, 142, 144, 144, 156, 156, 197, 197, 197, 197, 198, 198, 202, 202, 218, 218, 221, 221, 241, 241, 264, 264, 266, 266, 269, 269, 280, 280, 282, 282, 292, 292], "M": [43, 44, 47, 57, 59, 62, 66, 76, 84, 84, 86, 90, 90, 95, 96, 101, 104, 108, 126, 132, 142, 142, 143, 184, 186, 187, 192, 193, 193, 195, 200, 201, 209, 217, 218, 222, 223, 225, 227, 228, 229, 233, 234, 241, 251, 257, 260, 271, 277, 282, 284, 298, 310, 330]}, "dispersion_cm-1": {"(ζ, 0, 0)": {"ζ = 0": [0, 0, 0, 58, 61, 66, 66, 86, 86, 90, 90, 95, 96, 96, 98, 98, 106, 121, 121, 123, 130, 140, 145, 186, 186, 189, 189, 189, 189, 192, 193, 198, 198, 205, 218, 218, 227, 227, 227, 227, 228, 232, 232, 240, 251, 262, 262, 270, 281, 284, 284, 297, 306, 306], "ζ = 1/4*": [24, 26, 45, 59, 61, 63, 66, 81, 85, 86, 87, 90, 91, 92, 95, 102, 104, 119, 124, 129, 137, 141, 144, 183, 186, 187, 189, 192, 193, 195, 199, 200, 207, 208, 218, 219, 226, 226, 227, 228, 228, 231, 233, 240, 251, 260, 261, 271, 277, 283, 284, 296, 309, 320], "ζ = 1/2": [43, 44, 47, 57, 59, 62, 66, 76, 84, 84, 86, 90, 90, 95, 96, 101, 104, 108, 126, 132, 142, 142, 143, 184, 186, 187, 192, 193, 193, 195, 200, 201, 209, 217, 218, 222, 223, 225, 227, 228, 229, 233, 234, 241, 251, 257, 260, 271, 277, 282, 284, 298, 310, 330]}, "(ζ, ζ, 0)": {"ζ = 0": [0, 0, 0, 58, 61, 66, 66, 86, 86, 90, 90, 95, 96, 96, 98, 98, 106, 121, 121, 123, 130, 140, 145, 186, 186, 189, 189, 189, 189, 192, 193, 198, 198, 205, 218, 218, 227, 227, 227, 227, 228, 232, 232, 240, 251, 262, 262, 270, 281, 284, 284, 297, 306, 306], "ζ = 1/3*": [48, 48, 50, 50, 51, 58, 68, 77, 77, 81, 90, 91, 91, 98, 98, 107, 107, 109, 115, 135, 135, 142, 142, 181, 187, 187, 193, 193, 201, 201, 201, 201, 203, 220, 220, 221, 225, 227, 227, 227, 227, 231, 231, 241, 252, 259, 259, 271, 277, 277, 283, 298, 324, 324], "ζ = 1/2": [43, 44, 47, 57, 59, 62, 66, 76, 84, 84, 86, 90, 90, 95, 96, 101, 104, 108, 126, 132, 142, 142, 143, 184, 186, 187, 192, 193, 193, 195, 200, 201, 209, 217, 218, 222, 223, 225, 227, 228, 229, 233, 234, 241, 251, 257, 260, 271, 277, 282, 284, 298, 310, 330]}, "(0, 0, ζ)": {"ζ = 0": [0, 0, 0, 58, 61, 66, 66, 86, 86, 90, 90, 95, 96, 96, 98, 98, 106, 121, 121, 123, 130, 140, 145, 186, 186, 189, 189, 189, 189, 192, 193, 198, 198, 205, 218, 218, 227, 227, 227, 227, 228, 232, 232, 240, 251, 262, 262, 270, 281, 284, 284, 297, 306, 306], "ζ = 1/4*": [-68, -59, -39, 34, 34, 64, 64, 81, 83, 83, 83, 83, 88, 98, 98, 100, 100, 104, 104, 123, 126, 126, 126, 136, 139, 165, 165, 188, 188, 189, 194, 194, 202, 202, 211, 211, 221, 221, 228, 228, 232, 241, 241, 248, 260, 265, 267, 267, 282, 282, 289, 295, 296, 296], "ζ = 11/24*": [-140, -134, -132, -122, 56, 56, 61, 61, 77, 77, 78, 78, 86, 90, 100, 100, 101, 101, 113, 114, 116, 120, 136, 136, 143, 143, 151, 164, 193, 193, 196, 196, 200, 200, 201, 201, 220, 220, 222, 222, 239, 242, 263, 263, 268, 270, 270, 271, 279, 279, 279, 279, 290, 296], "ζ = 1/2": [-139, -139, -130, -130, 59, 59, 59, 59, 77, 77, 77, 77, 88, 88, 101, 101, 101, 101, 113, 113, 118, 118, 139, 139, 139, 139, 158, 158, 195, 195, 195, 195, 200, 200, 200, 200, 221, 221, 221, 221, 241, 241, 267, 267, 267, 267, 269, 269, 279, 279, 279, 279, 293, 293]}}, "density_of_states": {"bin_width_cm-1": 20, "percent_of_modes": [0, 1, 3, 9, 13, 6, 7, 3, 2, 9, 10, 9, 5, 9, 6, 2, 0], "percent_imaginary": 4.2}, "mean_frequency_cm-1": null, "zero_point_energy_meV_per_atom": null, "vibrational_entropy_J_per_K_mol_atoms": null, "isochoric_heat_capacity_J_per_K_mol_atoms": null}, "structure": {"cell": {"a": 9.159, "c": 6.05}, "sites": [["Ba", "6g", 0.3827, 0, 0.25], ["Cr", "2b", 0, 0, 0], ["S", "4d", "1/3", "2/3", 0], ["S", "6g", 0.788, 0, 0.25]], "relaxed_in": "r²SCAN+rVV10", "starting_structure": "a calculated one from the Materials Project"}, "ground_state": {"method": "r²SCAN+rVV10", "program": "our DFT code", "energy_above_hull_meV_per_atom": 48, "magnetic_order": "ferrimagnetic"}, "notes_on_the_results": {"notes": ["The imaginary modes weren't calculated again with more k-points, although too few can make one where the bands are steep.", "There are imaginary modes at 2 of the 4 wavevectors that were calculated. The lowest calculated mode is 139i cm⁻¹ at A. It has 84% of its kinetic energy on S and 16% on Ba, and moves the atoms mostly along c. S moves furthest. So in r²SCAN the crystal would distort at 0 K, but that functional can invent such a mode in a magnetic metal. In our test it gave a stable ferromagnet (hcp Co) a mode of about 250i cm⁻¹ in two codes, where PBEsol has a real one at 266 cm⁻¹.", "The sums over the modes don't count as values, since they need every mode to be real. With every imaginary mode, which is 4.2% of all, taken as a real one of the same size, the sums over the zone give a mean frequency of 170 cm⁻¹, a zero-point energy of 31.6 meV per atom, and at 298 K an entropy of 34.1 and a heat capacity of 23.4 J/(K·mol of atoms).", "The remaining notes are on the crystal's structure and ground state.", "The crystal's relaxation began in space group P6_3cm with 18 atoms in the primitive cell, and ended within 0.03 Å of the higher symmetry of space group P6_3/mcm."]}, "run_times": {"this_property": ["Our DFT code, r²SCAN+rVV10 single point, 56 runs (spin-polarised): from 20 s (18 atoms, 96 k-points) to 2.7 min (36 atoms, 48 k-points) on 16 vCPUs, summing to 85 min.", "phonopy, phonon spectrum and thermal properties from given force constants (18 atoms): 3 s on 4 vCPUs (AMD EPYC).", "phonopy, phonon density of states from given force constants (18 atoms): 2 s on 4 vCPUs (AMD EPYC).", "phonopy, phonon dispersion from given force constants (18 atoms): 2 s on 4 vCPUs (AMD EPYC).", "Together these used 23 vCPU-hours."]}}